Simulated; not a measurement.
{"formula": "Cu2ZnGeS4", "space_group": "I-4", "property": "point defect", "of": {"defect": "Fe on Zn's site"}, "method": {"name": "HSE06 supercell at one k-point, with the atoms held where r²SCAN left them after a search in PBEsol, and corrected for its size", "program": "VASP 6.6.1, with our DFT code for the band gap and the permittivities, and pydefect 0.10.1 for the correction", "known_error": "Twelve levels of V to Ni in five semiconductors, none an oxide or halide, lay 0.2 eV too near the valence band on average and up to 0.75."}, "notes": ["Charges from +2 to −2 were calculated, in a supercell of 48 atoms whose images lie 9.9 Å apart. There, at one mean-value k-point, away from Γ, VASP relaxed 22 defect structures with PBEsol, and then, with r²SCAN, the best at each charge that the defect held. A relaxation stops, often at its first step in the second functional, once it is predicted to gain under 4 meV more in the first or 8 meV in the second, and that gain is counted. One that runs out of steps may have up to 50 meV left. The size correction (after Kumagai and Oba) uses a static permittivity of 10.3 to 10.7 by axis.", "Where Fe has a partly filled d or f shell, its levels are less sure, since its structures and spins are r²SCAN's, and a hybrid too can misplace such a shell.", "An electron that might trap itself beside it wasn't sought. Only the nearest neighbours are listed, so longer bonds may be left out.", "The remaining notes are on the crystal's structure and ground state.", "r²SCAN puts Cu's and Ag's filled d levels too high, so such a compound's gap is typically 0.6 to 1.1 eV too narrow, and can close."], "values": {"host_band_gap_eV": 1.9, "stable_charges": [0], "transition_levels": []}, "structure": {"cell": {"a": 5.308, "c": 10.526}, "sites": [["Cu", "2a", 0, 0, 0], ["Cu", "2c", 0, 0.5, 0.25], ["Zn", "2b", 0, 0, 0.5], ["Ge", "2d", 0, 0.5, 0.75], ["S", "8g", 0.2423, 0.2501, 0.8729]], "relaxed_in": "r²SCAN", "starting_structure": "a calculated one from the Materials Cloud three-dimensional crystals database, as copied in the data set Massive Atomic Diversity"}, "ground_state": {"method": "r²SCAN", "program": "our DFT code", "energy_above_hull_meV_per_atom": 0, "magnetic_order": "none"}, "notes_on_the_results": {"notes": ["VASP then ran HSE06 on three of the defect's structures and on the perfect cell, with the atoms held. Those are the states that were stable in r²SCAN or might become so, and the hybrid hasn't tested any other charge. The valence-band top is the perfect cell's highest level, moved by r²SCAN's step from its k-point to the true top, and the gap of 1.9 eV is HSE06's by our DFT code.", "The defect is neutral at every Fermi level, with no level found in the gap. No positive state was found to be stable in the gap (though the crossing (+1/0) lies only 0.18 eV inside the valence band). No negative state was found to be stable in the gap (though the crossing (0/−1) lies only 0.13 eV inside the conduction band).", "Counting from the valence-band top, the study from r²SCAN's energies, in the same gap, has (+1/0) at 0.43 eV; (0/−1) at 1.73 eV.", "At a charge of 0, with four unpaired electrons and 93% of the atoms' spin on one Fe, it has 4 S at 2.31 Å, where Zn had 4 S at 2.33 Å."]}, "run_times": {"this_property": ["Our DFT code, r²SCAN single point (8 atoms, 75 k-points): 6 s on 4 vCPUs (AMD EPYC).", "Our DFT code, HSE06 single point with band energies (8 atoms, 5×5×5 k-mesh, bands at 1 k-point): 59 s on 16 vCPUs (AMD EPYC).", "Our DFT code, r²SCAN single point with band energies (8 atoms, 128 k-points, bands at 4 k-points): 8 s on 4 vCPUs (AMD EPYC).", "Our DFT code, r²SCAN DFPT Γ-point phonons, permittivity and Born charges with their ground state (8 atoms, 144 k-points, 9×9×9 k-mesh for the density and further k-points of its own for the field's response): 57 s on 16 vCPUs (AMD EPYC).", "pydefect, finite-size charge corrections, 25 runs: 2 to 4 s each on 4 vCPUs (AMD EPYC), summing to 63 s.", "Its runs, timed or not, include those on the perfect crystal, and the semilocal search for the defect's structures."]}}